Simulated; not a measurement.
{"formula": "Pu2Cl8F", "space_group": "P-1", "property": "magnetic ordering temperature, exchange couplings and magnons", "method": {"name": "r²SCAN+rVV10 fit to collinear orders' energies, with a classical Monte Carlo", "program": "The DFT code and UppASD 6.0.2", "known_error": "Our tests had too few crystals with such spins to give its error."}, "notes": ["The couplings are from the energies of collinear orders, with the relaxed crystal held. 30 runs were made, in cells of up to 44 atoms. The k-meshes have 18 to 36 points.", "The Curie–Weiss temperature is much rougher than an ordering temperature, and can have the wrong sign where couplings compete.", "With the same couplings, quantum spins S would have mean-field and Curie–Weiss temperatures (S + 1)/S times as large as these classical ones.", "The remaining notes are on the crystal's structure and ground state.", "A partly filled 5f shell has several states in r²SCAN, and a calculation can end in one that is up to 0.1 eV per atom above the lowest, with another gap and another ranking of the magnetic orders. An order of the 5f electrons can distort a crystal far more here than it really does: in our tests it strained a cubic one by 3.5%.", "r²SCAN puts the filled 5f levels of plutonium too high and the empty ones too low, so the real gap may be much wider than r²SCAN's, as it was by 1.5 to 2 eV in our tests of three dioxides.", "r²SCAN+rVV10 can choose the wrong magnetic order, or give one to a crystal that really has none."], "caution": "Some of these results are doubtful; see the notes after them.", "structure": {"cell": {"a": 6.085, "b": 6.677, "c": 7.17, "alpha": 74.36, "beta": 79.86, "gamma": 83.22}, "sites": [["Pu", "2i", 0.0019, 0.2017, 0.2092], ["Cl", "2i", 0.1451, 0.1647, 0.5551], ["Cl", "2i", 0.1821, 0.5651, 0.1164], ["Cl", "2i", 0.3394, 0.6215, 0.6418], ["Cl", "2i", 0.4242, 0.022, 0.1766], ["F", "1a", 0, 0, 0]], "relaxed_in": "r²SCAN+rVV10", "starting_structure": "a calculated one from the Alexandria database"}, "values": {"neel_temperature_K": null}, "ground_state": {"method": "r²SCAN+rVV10", "program": "dft", "energy_above_hull_meV_per_atom": 103, "magnetic_order": "antiferromagnetic"}, "notes_on_the_results": {"notes": ["The fit is too poor for any of the figures below to be given as a value. Such a misfit comes from couplings of more than two spins, from orbitals that are filled differently in different orders, or from longer couplings than could be fitted.", "They are fitted to E = −Σ J e·e over pairs of unit vectors, so a positive J favours parallel spins. There are 7 couplings, out to 6.9 Å, which take in those of longer bonds. Of the couplings, 6 are too small to tell from none, and taken as none. The fit misses the energies by 34 meV per spin, where those energies span 150 meV per spin. The spins are Pu 3.5 μB, by the orders' net moments. Spin–orbit coupling is left out, and the functional describes the f moments of Pu badly, so what follows may be far from the truth.", "The chief couplings in meV, each with the first atom's number of such neighbours: Pu–Pu +83.8 (1 at 6.86 Å).", "All of one atom's couplings add up to: Pu +83.8 meV.", "In the model this order is stable against every small turn, so no spiral, canting or other order lies lower.", "In a classical Monte Carlo (UppASD) it is disordered even at a twenty-fifth of the 324 K of mean field, so no ordering temperature or magnons are given. Its couplings of over a twentieth of the strongest join the spins only into small groups. The Curie–Weiss temperature is +324 K for these classical spins.", "The remaining notes are on the crystal's structure and ground state.", "The crystal's relaxation began in space group C2/m with 11 atoms in the primitive cell, and didn't keep that symmetry.", "The ground state's moments on plutonium are the spins alone, without the orbital moments that spin–orbit coupling brings. The real moments on plutonium, and their order, may be quite different, or they may vanish.", "Against the structure on which the magnetic orders were first compared, the lowest one's relaxation strains the crystal by up to 4.6% and shifts atoms by up to 0.65 Å."]}, "run_times": {"this_property": ["r²SCAN+rVV10 single point, 27 runs (spin-polarised): from 7.0 min (44 atoms, 20 k-points) to 67 min (44 atoms, 18 k-points) on 16 vCPUs, summing to 9.9 h.", "r²SCAN+rVV10 single point, 3 runs (44 atoms, spin-polarised): from 14 min (3×3×3 k-mesh) to 20 min (24 k-points) on 32 vCPUs (Intel Xeon), summing to 54 min.", "UppASD, classical Heisenberg Monte Carlo temperature scan with the model's ground state and spin waves (4 spins and 2 couplings per cell, supercells of some thousands of spins): 5 s on 16 vCPUs (AMD EPYC).", "Together these used 187 vCPU-hours."]}}